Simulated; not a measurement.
{"formula": "Sc2IBr2", "space_group": "C2/m", "property": "refractive index and optical absorption", "method": {"name": "r²SCAN+rVV10 by independent particles, moved to HSE06's gap, without excitons, local fields, phonons or spin–orbit coupling", "program": "dft", "known_error": "In our tests on 54 crystals with direct gaps over 1.2 eV, it missed the refractive index measured below the gap by 3% on average, while Abbe numbers were about a quarter too high, and absorption near the edge was often only half the measured."}, "notes": ["Local fields would lower the index and the absorption most for light polarised perpendicular to its chains. If p, d or f levels of I form a band edge, spin–orbit coupling mixes them, which can brighten a weak or forbidden transition, though not one that parity forbids, and can shrink the spread between polarisations.", "Coordinates of k are in the reciprocal axes of the conventional cell."], "caution": "Some of these results are doubtful; see the notes after them.", "structure": {"cell": {"a": 17.271, "b": 3.718, "c": 9.982, "beta": 110.74}, "sites": [["Sc", "4i", 0.081, 0, 0.2457], ["Sc", "4i", 0.4225, 0, 0.035], ["I", "4i", 0.0797, 0, 0.7336], ["Br", "4i", 0.1951, 0, 0.1251], ["Br", "4i", 0.353, 0, 0.5566]], "relaxed_in": "r²SCAN+rVV10", "starting_structure": "a calculated one from the Open Quantum Materials Database"}, "values": {"refractive_index_at_long_wavelengths": 2.69, "electronic_permittivity": 7.23, "refractive_index_at_589_nm": 1.9, "refractive_index_at_589_nm_by_polarisation": {"at 40° from c": 1.73, "at 20° from a": 1.87, "along b": 2.09}, "birefringence_at_long_wavelengths": 0.115, "birefringence_at_589_nm": 0.361, "abbe_number": null, "onset_of_direct_absorption_at_1_per_μm_eV": 1.18, "onset_above_band_gap_eV": 0.22, "onset_of_direct_absorption_at_10_per_μm_eV": 1.5, "direct_absorption_at_589_nm_per_μm": 18, "efficiency_of_an_ideal_solar_cell_0.5_μm_thick_by_direct_absorption_percent": 24.8}, "ground_state": {"method": "r²SCAN+rVV10", "program": "dft", "energy_above_hull_meV_per_atom": 12, "magnetic_order": "none"}, "notes_on_the_results": {"notes": ["Every transition is moved up by 0.32 eV, which makes the least direct gap 1.18 eV, as in HSE06. The band gap in HSE06 is 0.96 eV, and without phonons nothing is absorbed between the two.", "The transition across r²SCAN+rVV10's least direct gap, at a point near k = (0.22, 0, −0.25), is weak: its Kane energy 2|p|²/m is 0.18 eV, as a mean over polarisations. No transition at that point up to 3.0 eV higher has a mean Kane energy of 1 eV.", "Some polarisation reaches 1 per μm at 1.18 eV, and at 1.47 eV all of them do, a spread of 0.29 eV. The first polarisation lies at 4° from a and the last along b, 90° apart.", "Up to 8 eV, the mean ε₂, smoothed by 0.1 eV, has peaks of 11 at 1.7 eV, 2.4 at 2.9 eV and 4.8 at 6.9 eV.", "Light of 589 nm lies above the direct gap, so the index there is the real part of a complex one, which we haven't tested and which can change fast with the wavelength. The mean index rises by 0.2851 from 656 to 486 nm, for an Abbe number of 3.2, which doesn't count, since the crystal absorbs at or near those wavelengths.", "Sunlight (AM1.5G) offers 50.7 mA/cm² above the band gap of 0.96 eV, of which a film 500 nm thick on a mirror, with no reflection at its front, absorbs 40.8 by direct transitions. With only the radiative loss of a perfect absorber with that gap, a film's efficiency would be 24.8%.", "The onsets share the error of HSE06's gap. In our tests on 27 semiconductors to which it gave under 1 eV, HSE06 missed the measured gap by 0.2 eV on average.", "The remaining notes are on the crystal's structure and ground state.", "At its size, the gap in r²SCAN+rVV10 is typically 20 to 40% too narrow, by our tests, and can be under half the real one."]}, "run_times": {"this_property": ["HSE06 single point with band energies (10 atoms, 60 k-points, bands at 6 k-points): 56 s on 16 vCPUs (Intel Xeon).", "r²SCAN+rVV10 single point with independent-particle optics (10 atoms, 120 k-points, 60-point k-mesh for the optics, 126 bands, k·p interpolation between the k-points): 99 s on 4 vCPUs (Intel Xeon).", "r²SCAN+rVV10 single point with independent-particle optics (10 atoms, 120 k-points, 1 k-point for the optics, 37 empty bands): 56 s on 4 vCPUs (Intel Xeon).", "Together these used 25 vCPU-minutes."]}}